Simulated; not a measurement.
{"formula": "VOF2", "space_group": "P1", "property": "effective masses", "method": {"name": "r²SCAN+U without spin–orbit coupling or phonons, as the bare bands' conductivity masses, averaged over each edge's carriers at 300 K", "program": "The DFT code and BoltzTraP2 26.3.1"}, "notes": ["A carrier's mass is the harmonic mean over directions.", "The distance to the next band is the least at one k-point, among the states within 0.1 eV of the edge.", "A density-of-states mass is that of one band with both spins which would hold as many carriers.", "The moments are held in their order, which a real crystal may have lost at 300 K. Another order, even of nearly the same energy, can halve or double a heavy mass.", "Values are capped at 50 mₑ. A heavier mass is only rough, and the interpolation's noise can make it far too light.", "These masses can depend strongly on the U, and with the same U two codes differed by a quarter in one of our tests. Real carriers in such a crystal may hop as small polarons, which are left out.", "Coordinates of k are in the reciprocal axes of the conventional cell.", "The remaining notes are on the crystal's structure and ground state.", "In our tests on five chlorides and bromides, the gap in r²SCAN with a U was up to 1.5 eV too narrow. We have tested no fluoride, whose gap may be several eV too narrow.", "r²SCAN+U can choose the wrong magnetic order, or give one to a crystal that really has none."], "caution": "Some of these results are doubtful; see the notes after them.", "structure": {"cell": {"a": 5.121, "b": 5.12, "c": 13.101, "alpha": 89.46, "beta": 89.8, "gamma": 60.45}, "sites": [["V", "1a", 0, 0, 0], ["V", "1a", 0.0147, 0.9595, 0.4949], ["V", "1a", 0.3048, 0.3315, 0.8373], ["V", "1a", 0.3417, 0.3588, 0.3287], ["V", "1a", 0.6331, 0.6385, 0.6662], ["V", "1a", 0.693, 0.6684, 0.1625], ["O", "1a", 0.0876, 0.679, 0.4187], ["O", "1a", 0.0996, 0.2494, 0.9134], ["O", "1a", 0.348, 0.74, 0.5876], ["O", "1a", 0.4194, 0.5562, 0.2491], ["O", "1a", 0.5858, 0.4296, 0.7512], ["O", "1a", 0.9014, 0.7495, 0.0879], ["F", "1a", 0.0057, 0.3825, 0.2514], ["F", "1a", 0.249, 0.1001, 0.4227], ["F", "1a", 0.2672, 0.6677, 0.9177], ["F", "1a", 0.3204, 0.9363, 0.0905], ["F", "1a", 0.4218, 1.0027, 0.7434], ["F", "1a", 0.6021, 0.9694, 0.2645], ["F", "1a", 0.6642, 0.2673, 0.4234], ["F", "1a", 0.6775, 0.0667, 0.9126], ["F", "1a", 0.7288, 0.3352, 0.0811], ["F", "1a", 0.7533, 0.9202, 0.5874], ["F", "1a", 0.9235, 0.3355, 0.5871], ["F", "1a", 0.9978, 0.5975, 0.7466]], "relaxed_in": "r²SCAN+U (U = 1 eV on V)", "starting_structure": "a calculated one from the Materials Project"}, "values": {"electron_mass_mₑ": 7.2, "electron_masses_by_direction_mₑ": {"at 28° from [1−1−1]": 3.7, "at 25° from [11−1]": 8.4, "at 29° from the normal to the bc plane": 37}, "electron_density_of_states_mass_mₑ": 5.4, "effective_density_of_conduction_states_at_300_K_per_cm3": 3.2e+20, "conduction_bottom_at": "zone-boundary point k = (0.5, 0, 0)", "distance_to_the_next_conduction_band_of_its_spin_eV": 0.03, "distance_to_the_conduction_bottom_of_the_other_spin_eV": 0.35, "hole_mass_mₑ": 9.8, "hole_masses_by_direction_mₑ": {"at 3° from a": 3.7, "at 26° from [1−11]": 36, "at 30° from [1−1−1]": "over 50"}, "hole_density_of_states_mass_mₑ": 8.2, "effective_density_of_valence_states_at_300_K_per_cm3": 5.8e+20, "valence_top_at": "zone-boundary point k = (0.5, 0.5, 0)", "distance_to_the_next_valence_band_of_its_spin_eV": 0.02, "distance_to_the_valence_top_of_the_other_spin_eV": 1.74}, "ground_state": {"method": "r²SCAN+U", "program": "dft", "energy_above_hull_meV_per_atom": 26, "magnetic_order": "ferromagnetic", "kind_of_order_is_decided_in_this_method": false}, "notes_on_the_results": {"notes": ["The valence band comes within 0.02 eV of its top at the zone-boundary point k = (0.5, 0, 0) too.", "Holes, whose edge lies at the zone-boundary point k = (0.5, 0.5, 0): 3.68 mₑ at 3° from a, 35.7 at 26° from [1−11] and 190 at 30° from [1−1−1], with a harmonic mean of 9.83. Their band comes within 0.02 eV of that edge at the zone-boundary point k = (0.5, 0, 0), where the gap counts as direct. Their density-of-states mass, that of one band with both spins which would hold as many carriers as all their valleys do, is 8.16 mₑ. At the edge's own wavevector, the next band of its spin lies 0.07 eV lower. Among the states within 0.1 eV of the edge, that vertical distance falls to about 0.02 eV. The other spin's edge lies about 1.74 eV lower.", "HSE06 puts a band edge in another valley, so the masses may differ from these.", "The gap of these bands, 1.26 eV, is well under HSE06's, 2.47, but HSE06 can overstate the gaps of such compounds, so either may be the nearer.", "The remaining notes are on the crystal's structure and ground state.", "The crystal lies 26 meV per atom above another structure of this formula, one from our own calculations in space group Cc.", "The magnetic order is undecided, since the lowest states are too close to rank with confidence."], "on_the_method": {"known_error": "We have no test on magnets or on bands as narrow as its electrons' and holes', whose masses depend strongly on the functional and the U, and whose real carriers often hop as small polarons."}}, "run_times": {"this_property": ["r²SCAN+U single point with band energies, 6 runs (24 atoms, 192 k-points, spin-polarised): from 55 s (bands at 2 k-points) to 2.9 min (bands at 320 k-points) on 16 vCPUs (AMD EPYC), summing to 11 min.", "BoltzTraP2, band interpolation and Boltzmann transport (24 atoms, 11 bands, 466 irreducible k-points): 8 s on 4 vCPUs (AMD EPYC).", "Together these used 2.8 vCPU-hours."]}}